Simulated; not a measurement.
{"film": "hydrogenated amorphous silicon carbide (SiC:H) with 42% H", "gas": "H₂S", "bond": "Si–C", "reaction": "Si–C + H₂S → Si–SH + H–C", "method": "Plane-wave PAW DFT in VASP 6.6.1, at Γ, in fixed periodic cells with one molecule and no spin. The learned potential PET-MAD, with D3(BJ), proposed paths from each bond's roomiest sides, chose the bonds that DFT repeats, and chose the optimiser's steps. r²SCAN+rVV10 converged every minimum and saddle on its own forces at 400 eV, and relaxed down both sides of each saddle. Vibrations, and the energies that an outcome or a doubt quotes, are also at those settings. The other energies are single points at those structures, at 600 eV and with harder PAW datasets for most non-metals, in r²SCAN+rVV10, r²SCAN, rev-vdW-DF2 and PBE0-D3(BJ), of which the last three may prefer other structures. The top and the products were also tried as a triplet and with opposed spins, in r²SCAN+rVV10.", "cells": "The film is modelled by 5 periodic cells, with no surface, which were chosen from 12 for a low energy and a wide gap. Each was built from chosen groups, with no dangling bond, by Wooten, Winer and Weaire's bond switching on our own rough springs, at a chosen 1.95 g/cm³, so its chemistry is assumed, and a deposited film has more defects. The learned potential PET-MAD-S 1.6 then relaxed each, with or without a brief anneal, and kept whichever of 70 or more local disturbances lowered it, and r²SCAN+rVV10 relaxed it to zero stress. This record uses 3 of them, with their atoms relaxed again in VASP.", "atoms_in_a_cell": {"Si": 40, "C": 44, "H": 60}, "check_against_measurements": "These reactions missed our check against the literature, which is thin, and covers only H₂O and H₂ at Si–O, Ge–O, Si–Si and Si–N. With zero-point energies, r²SCAN+rVV10's lowest energies of reaction were 0.5 to 1.6 eV under four measured enthalpies, in silica, a sodium silicate and amorphous silicon, with one sign right. That mean error of 1.1 eV, or 530% of their size, misses both our first mark of 35% and the looser 0.3 eV that replaced it. Looking afterwards, we found each measured value between our lowest and typical ones, so these quickly made cells' most strained bonds are probably weaker than those that such measurements see. Only two of three measured orders were right, as H₂ came out harder to free from silicon than from its nitride. Two barriers met their mark of 25% on average, which says little: H₂'s release from silicon was 36% too high, and SiO₂'s typical barrier for H₂O matched a value that a model only extrapolates from the growth of cracks.", "known_errors": "In 14 such reactions of small molecules, all four functionals put the top too low against CCSD(T), by 0.16 to 0.23 eV on average (12 to 18%). So their agreement doesn't bound the error, and a rate may be 10³ to 10⁴ times too high at 25 °C, though tunnelling would raise the true one. Their energies of reaction were 0.03 to 0.05 eV off (4 to 8%). At 26 bonds in films, none of them a sulphide or selenide, our second DFT code agreed in r²SCAN+rVV10 to about 0.01 eV (1 to 2%). So did a 2×2×2 mesh, but for In₂O₃ and silicon's Si–Si, where it was 0.05 to 0.08 eV higher (3 to 13%). The search can miss the molecule's lowest pose near a bond, which leaves a barrier too low. The rest is by the learned potential. In a cell twice as wide, tops moved by 0.05 eV on average (3%) and products by 0.08 eV (13%), mostly down. The choice of random bonds leaves a typical value unsure by about 0.2 eV (11% of a top, and 27% of an energy of reaction), and a lowest value depends on these cells' few most strained bonds. In eight cases of silicon's compounds with no metal, a search with twice the effort moved no lowest or median top or energy of reaction by over 0.07 eV (7% of their mean size).", "definitions": "The molecule H–Y splits across one of the film's bonds M–X, to give M–Y and X–H. Here M is Si, X is C, and Y is the molecule's S. Energies over the free gas include the strain of making room in a cell of fixed volume, which a surface would spare, and which can outweigh the bonds' own energies in a dense film or for a large molecule. The molecule reacts alone, inside the film. A second molecule, a surface, a charge or a radical can lower the barrier greatly. Other reactions, as where H goes to an atom that isn't bonded to M, weren't searched, and may be easier or end lower. These products too may lie lower once they have moved further apart. The top is the path's highest saddle, and the barrier counts from the lowest minimum found before it, which is usually the intact molecule near the bond or bound to M. Its way through the film to that minimum isn't included, and may be the slower step. The potential also proposed other forms of the molecule and of the products near the path's two ends, and the ways between those and the path weren't followed. The energy of reaction is that of the products' lowest form found. Where the film relaxed lower once the gas was taken away, energies count from that. Rates are for one bond, by harmonic transition-state theory, with no tunnelling or back reaction. Only the molecule, M, X and X's own H vibrate, none more softly than 60 cm⁻¹. A prefactor goes with the barrier as given, and so holds the zero-point term. The rate at 1 bar is the rate once there times the chance that a molecule is there, in equilibrium with an ideal gas, and free energies have each gas at 1 bar. The film needn't last at these temperatures.", "search": "The cells have 396 such bonds. The potential searched 24 at random, and 24 more whose tops or products were their cell's lowest in a quicker look at the rest. At the random ones it found a saddle at 12, other bonds reacting too or instead at 5, products that didn't last at 4 and no path at 3. Those counts aren't DFT's. At each bond with a barrier the potential then tried eight more poses of the intact molecule, and any in which the film had moved far or settled was passed over. DFT relaxed the lowest if it looked likely to add at least 0.08 eV and a tenth to the barrier, beyond any lasting change of the film at the path's start. ", "summary_eV": {"the lowest top over the free gas": {"r²SCAN+rVV10": 1.35, "r²SCAN": 1.71, "rev-vdW-DF2": 1.34, "PBE0-D3(BJ)": 1.23}, "the barrier at the bond with the lowest top": {"r²SCAN+rVV10": 1.3, "r²SCAN": 1.32, "rev-vdW-DF2": 1.21, "PBE0-D3(BJ)": 1.31}, "the lowest energy of reaction": {"r²SCAN+rVV10": -1.1, "r²SCAN": -0.71, "rev-vdW-DF2": -1.02, "PBE0-D3(BJ)": -1.21}, "a typical top over the free gas": {"r²SCAN+rVV10": 3.17, "r²SCAN": 3.54, "rev-vdW-DF2": 3.03, "PBE0-D3(BJ)": 3.07, "note": "It's over 3 bonds. The potential found a path of this reaction's own at only 12 of 24 random bonds."}, "a typical barrier": {"r²SCAN+rVV10": 2.95, "r²SCAN": 2.97, "rev-vdW-DF2": 2.76, "PBE0-D3(BJ)": 3.01, "note": "It's over 3 bonds. The potential found a path of this reaction's own at only 12 of 24 random bonds."}, "a typical energy of reaction": {"r²SCAN": 2.16, "rev-vdW-DF2": 1.78, "PBE0-D3(BJ)": 1.6, "note": "It's over 3 bonds. The potential found a path of this reaction's own at only 12 of 24 random bonds."}}, "methods_agree_on": {"the sign of the lowest energy of reaction": true, "the sign of a typical energy of reaction": true, "the order of the bonds' tops": true, "the order of their energies of reaction": true}, "bonds": [{"cell": 1, "atoms_M_and_X": [11, 46], "chosen_for": "a low top", "outcome": "The path has one saddle. With the rest of the film held, the reacting atoms have no unstable vibration at the top, so their softest stands in for it, and any rate is rougher.", "over_the_free_gas_and_the_bare_film_eV": {"before the top": {"r²SCAN+rVV10": 0.03, "r²SCAN": 0.42, "rev-vdW-DF2": 0.06, "PBE0-D3(BJ)": -0.16}, "top": {"r²SCAN+rVV10": 1.37, "r²SCAN": 1.76, "rev-vdW-DF2": 1.32, "PBE0-D3(BJ)": 1.26}, "products": {"r²SCAN+rVV10": 0.63, "r²SCAN": 0.99, "rev-vdW-DF2": 0.67, "PBE0-D3(BJ)": 0.43}}, "barrier_eV": {"r²SCAN+rVV10": 1.34, "r²SCAN": 1.34, "rev-vdW-DF2": 1.27, "PBE0-D3(BJ)": 1.41}, "r²SCAN+rVV10": {"zero-point_energies_to_add_eV": {"before the top": 0.08, "top": 0.09, "products": 0.17}, "bare_film": {"M's_neighbours_Å": "C 1.85, C 1.86, C 1.89, C 1.90", "X's_neighbours_Å": "Si 1.88, Si 1.90, Si 1.91, Si 1.94", "angles_at_X_from_M_degrees": [84, 104, 136], "distances_Å": {"M–X": 1.9}, "Bader_charges": {"M": 2.78, "X": -2.71}, "gap_at_Γ_eV": {"r²SCAN+rVV10": 3.16, "PBE0-D3(BJ)": 4.57}}, "before the top": {"distances_Å": {"M–X": 1.92, "M–Y": 3.53, "Y–H": 1.35, "X–H": 2.26}, "Bader_charges": {"M": 2.77, "X": -2.69, "Y": 0.01, "H": -0.02}, "Y's_neighbours_Å": "H 1.35, H 1.35", "gap_at_Γ_eV": {"r²SCAN+rVV10": 3.18, "PBE0-D3(BJ)": 4.58}}, "top": {"distances_Å": {"M–X": 2.55, "M–Y": 2.85, "Y–H": 2.27, "X–H": 1.13}, "Bader_charges": {"M": 2.63, "X": -2.07, "Y": -0.48, "H": -0.05}, "gap_at_Γ_eV": {"r²SCAN+rVV10": 2.67, "PBE0-D3(BJ)": 4.1}}, "products": {"distances_Å": {"M–X": 3.06, "M–Y": 2.2, "Y–H": 2.34, "X–H": 1.09}, "Bader_charges": {"M": 2.69, "X": -2.08, "Y": -0.57, "H": -0.01}, "Y's_neighbours_Å": "H 1.34, Si 2.20", "gap_at_Γ_eV": {"r²SCAN+rVV10": 3.16, "PBE0-D3(BJ)": 4.58}}, "atoms_about_M_at_the_top_Å": "Si(M) 0.00 0.00 0.00; C 1.01 -1.22 -0.93; C 0.23 1.80 -0.33; C 0.04 -0.59 1.80; H(H) -1.90 0.12 -0.24; H -0.49 2.09 -1.09; H 1.22 1.92 -0.80; H 1.15 -0.86 -1.95; H 1.98 -1.32 -0.44; H 0.54 -2.21 -0.97; H 0.92 -1.23 1.94; C(X) -2.44 -0.15 0.72; Si -1.64 -1.53 1.73; S(Y) -1.43 0.23 -2.46; H -2.43 2.33 -0.57; H -2.52 -1.63 -1.78; Si -2.67 1.51 1.69; H -2.73 0.45 -2.19; H -0.66 -2.37 -2.83; H 0.60 1.75 -3.44; Si -3.99 -0.83 -0.13; C -3.17 2.57 0.21; C -3.45 -2.11 -1.43; C -2.57 -1.49 3.38; H 0.05 0.48 -4.52; C -5.13 -1.12 1.42; H -2.14 1.61 -4.82", "rates": {"25 °C": {"log10_prefactor_per_s": 12.2, "log10_rate_once_there_per_s": -10.4, "log10_rate_at_1_bar_per_s": -20.1, "its_range_over_the_methods": [-26.8, -18.2], "free_energy_of_reaction_eV": 1.29}, "400 °C": {"log10_prefactor_per_s": 12.3, "log10_rate_once_there_per_s": 2.3, "log10_rate_at_1_bar_per_s": -6.5, "its_range_over_the_methods": [-9.4, -5.6], "free_energy_of_reaction_eV": 1.95}, "900 °C": {"log10_prefactor_per_s": 12.3, "log10_rate_once_there_per_s": 6.5, "log10_rate_at_1_bar_per_s": -1.6, "its_range_over_the_methods": [-3.3, -1.2], "free_energy_of_reaction_eV": 2.79}}}}, {"cell": 1, "atoms_M_and_X": [11, 68], "chosen_for": "low products", "outcome": "The path has 2 saddles. The barrier counts from another minimum of the molecule's, which lies 0.13 eV under the path's start. That minimum was found close by in another search, which may not be among these runs. With the rest of the film held, the reacting atoms have no unstable vibration at the top, so their softest stands in for it, and any rate is rougher.", "over_the_free_gas_and_the_bare_film_eV": {"before the top": {"r²SCAN+rVV10": 0.11, "r²SCAN": 0.47, "rev-vdW-DF2": 0.16, "PBE0-D3(BJ)": -0.04}, "top": {"r²SCAN+rVV10": 1.89, "r²SCAN": 2.28, "rev-vdW-DF2": 1.81, "PBE0-D3(BJ)": 1.79}, "products": {"r²SCAN+rVV10": -1.1, "r²SCAN": -0.71, "rev-vdW-DF2": -1.02, "PBE0-D3(BJ)": -1.21}}, "barrier_eV": {"r²SCAN+rVV10": 1.78, "r²SCAN": 1.81, "rev-vdW-DF2": 1.65, "PBE0-D3(BJ)": 1.83}, "r²SCAN+rVV10": {"zero-point_energies_to_add_eV": {"before the top": 0.09, "top": 0.06, "products": 0.15}, "each_step's_start,_saddle_and_end_over_the_path's_start,_at_the_search's_settings,_eV": [[0.0, 1.66, 1.49], [1.49, 1.63, -1.29]], "bare_film": {"M's_neighbours_Å": "C 1.85, C 1.86, C 1.89, C 1.90", "X's_neighbours_Å": "H 1.09, Si 1.89, Si 1.92, Si 1.94", "angles_at_X_from_M_degrees": [84, 113, 116], "distances_Å": {"M–X": 1.89}, "Bader_charges": {"M": 2.78, "X": -2.03}, "gap_at_Γ_eV": {"r²SCAN+rVV10": 3.16, "PBE0-D3(BJ)": 4.57}}, "before the top": {"distances_Å": {"M–X": 1.89, "M–Y": 5.73, "Y–H": 1.34, "X–H": 6.17}, "Bader_charges": {"M": 2.78, "X": -2.04, "Y": 0.09, "H": -0.05}, "Y's_neighbours_Å": "H 1.34, H 1.34", "gap_at_Γ_eV": {"r²SCAN+rVV10": 3.13, "PBE0-D3(BJ)": 4.54}}, "top": {"distances_Å": {"M–X": 2.51, "M–Y": 2.31, "Y–H": 1.36, "X–H": 2.72}, "Bader_charges": {"M": 2.64, "X": -1.8, "Y": -0.13, "H": 0.07}, "gap_at_Γ_eV": {"r²SCAN+rVV10": 2.86, "PBE0-D3(BJ)": 4.21}}, "products": {"distances_Å": {"M–X": 3.45, "M–Y": 2.18, "Y–H": 2.61, "X–H": 1.09}, "Bader_charges": {"M": 2.71, "X": -1.39, "Y": -0.63, "H": 0.01}, "Y's_neighbours_Å": "H 1.34, Si 2.18", "gap_at_Γ_eV": {"r²SCAN+rVV10": 3.21, "PBE0-D3(BJ)": 4.62}}, "atoms_about_M_at_the_top_Å": "Si(M) 0.00 0.00 0.00; C 0.88 1.64 -0.02; C -1.52 -0.36 1.03; C -0.66 0.05 -1.82; S(Y) 1.66 -1.58 -0.33; H 0.40 2.25 -0.80; H 1.90 1.46 -0.40; H -0.22 0.92 -2.31; C(X) 0.88 -0.83 2.21; H -1.74 0.21 -1.83; H -0.46 -0.79 -2.49; H -1.60 2.20 -0.19; Si -0.76 -1.72 2.12; H(H) 2.69 -0.88 0.18; H -1.63 -1.91 -1.43; H 2.09 -1.45 -1.61; H 1.80 -1.41 2.33; H 0.21 -2.62 -2.44; Si 0.72 0.48 3.56; H 3.04 1.44 1.68; H 0.01 -3.69 0.72; H 3.52 0.91 -1.43; H 4.16 -0.35 0.88; H 2.50 -2.14 -2.96; H 2.71 -3.68 1.41; H 4.82 -1.53 -1.07; H 3.23 -2.22 3.44; H 4.61 -2.77 0.96", "rates": {"25 °C": {"log10_prefactor_per_s": 13.0, "log10_rate_once_there_per_s": -17.0, "log10_rate_at_1_bar_per_s": -28.2, "its_range_over_the_methods": [-34.9, -26.7], "free_energy_of_reaction_eV": -0.46}, "400 °C": {"log10_prefactor_per_s": 12.7, "log10_rate_once_there_per_s": -0.6, "log10_rate_at_1_bar_per_s": -9.9, "its_range_over_the_methods": [-12.9, -9.2], "free_energy_of_reaction_eV": 0.16}, "900 °C": {"log10_prefactor_per_s": 12.6, "log10_rate_once_there_per_s": 5.0, "log10_rate_at_1_bar_per_s": -3.5, "its_range_over_the_methods": [-5.2, -3.1], "free_energy_of_reaction_eV": 0.96}}}}, {"cell": 1, "atoms_M_and_X": [31, 74], "chosen_for": "being typical", "no_result": "r²SCAN+rVV10 gave no result here. The search hadn't ended after 240 DFT calculations."}, {"cell": 2, "atoms_M_and_X": [12, 54], "chosen_for": "being typical", "outcome": "The path has one saddle. The barrier counts from another minimum of the molecule's, which lies 0.10 eV under the path's start.", "over_the_free_gas_and_the_bare_film_eV": {"before the top": {"r²SCAN+rVV10": 0.47, "r²SCAN": 0.84, "rev-vdW-DF2": 0.54, "PBE0-D3(BJ)": 0.27}, "top": {"r²SCAN+rVV10": 3.25, "r²SCAN": 3.62, "rev-vdW-DF2": 3.16, "PBE0-D3(BJ)": 3.11}, "products": {"r²SCAN+rVV10": 1.45, "r²SCAN": 1.81, "rev-vdW-DF2": 1.49, "PBE0-D3(BJ)": 1.3}}, "barrier_eV": {"r²SCAN+rVV10": 2.78, "r²SCAN": 2.79, "rev-vdW-DF2": 2.63, "PBE0-D3(BJ)": 2.84}, "r²SCAN+rVV10": {"zero-point_energies_to_add_eV": {"before the top": 0.11, "top": -0.01, "products": 0.14}, "top's_imaginary_wavenumber_with_the_rest_of_the_film_held_per_cm": 1026, "bare_film": {"M's_neighbours_Å": "H 1.49, C 1.84, C 1.86, C 1.88", "X's_neighbours_Å": "Si 1.86, Si 1.91, Si 1.96, Si 1.97", "angles_at_X_from_M_degrees": [95, 104, 109], "distances_Å": {"M–X": 1.86}, "Bader_charges": {"M": 2.76, "X": -2.66}, "gap_at_Γ_eV": {"r²SCAN+rVV10": 3.07, "PBE0-D3(BJ)": 4.47}}, "before the top": {"distances_Å": {"M–X": 1.86, "M–Y": 4.35, "Y–H": 1.35, "X–H": 3.81}, "Bader_charges": {"M": 2.76, "X": -2.69, "Y": 0.04, "H": -0.02}, "Y's_neighbours_Å": "H 1.33, H 1.35", "gap_at_Γ_eV": {"r²SCAN+rVV10": 3.06, "PBE0-D3(BJ)": 4.45}}, "top": {"distances_Å": {"M–X": 2.28, "M–Y": 2.36, "Y–H": 1.56, "X–H": 1.62}, "Bader_charges": {"M": 2.66, "X": -2.4, "Y": -0.35, "H": 0.19}, "gap_at_Γ_eV": {"r²SCAN+rVV10": 3.06, "PBE0-D3(BJ)": 4.43}}, "products": {"distances_Å": {"M–X": 3.01, "M–Y": 2.16, "Y–H": 2.67, "X–H": 1.09}, "Bader_charges": {"M": 2.66, "X": -1.95, "Y": -0.63, "H": -0.07}, "Y's_neighbours_Å": "H 1.34, Si 2.16", "gap_at_Γ_eV": {"r²SCAN+rVV10": 3.07, "PBE0-D3(BJ)": 4.46}}, "atoms_about_M_at_the_top_Å": "Si(M) 0.00 0.00 0.00; H -1.07 -0.37 -1.02; C 0.20 -1.66 0.77; C 1.08 0.60 -1.39; H(H) -0.41 0.79 1.69; C(X) 1.19 1.04 1.65; H 1.29 -0.37 -1.86; H 0.33 1.04 -2.06; S(Y) -1.87 0.87 1.16; H -2.20 -0.42 1.37; H -0.38 2.81 0.29; Si -0.67 -2.76 -0.50; Si 2.02 -1.88 1.13; Si 3.00 0.81 0.99; Si 0.52 2.86 1.49; H -2.17 2.06 -1.51; Si 1.22 0.10 3.39; H -1.06 1.92 3.12; C -0.42 -0.79 3.73; H -3.58 1.48 -0.64; H -1.34 -0.19 3.75; C -0.44 2.82 3.08; H 2.86 2.80 1.85; H -3.74 -0.31 3.08", "rates": {"25 °C": {"log10_prefactor_per_s": 14.6, "log10_rate_once_there_per_s": -32.4, "log10_rate_at_1_bar_per_s": -50.2, "its_range_over_the_methods": [-56.5, -47.8], "free_energy_of_reaction_eV": 2.07}, "400 °C": {"log10_prefactor_per_s": 13.6, "log10_rate_once_there_per_s": -7.1, "log10_rate_at_1_bar_per_s": -19.6, "its_range_over_the_methods": [-22.5, -18.6], "free_energy_of_reaction_eV": 2.72}, "900 °C": {"log10_prefactor_per_s": 13.4, "log10_rate_once_there_per_s": 1.5, "log10_rate_at_1_bar_per_s": -9.0, "its_range_over_the_methods": [-10.6, -8.4], "free_energy_of_reaction_eV": 3.53}}}}, {"cell": 2, "atoms_M_and_X": [27, 80], "chosen_for": "being typical", "outcome": "The path has 2 saddles. The barrier counts from another minimum of the molecule's, which lies 0.67 eV under the path's start. With the rest of the film held, the reacting atoms have no unstable vibration at the top, so their softest stands in for it, and any rate is rougher.", "over_the_free_gas_and_the_bare_film_eV": {"before the top": {"r²SCAN+rVV10": 0.47, "r²SCAN": 0.84, "rev-vdW-DF2": 0.54, "PBE0-D3(BJ)": 0.27}, "top": {"r²SCAN+rVV10": 3.53, "r²SCAN": 3.92, "rev-vdW-DF2": 3.34, "PBE0-D3(BJ)": 3.43}, "products": {"r²SCAN+rVV10": 2.27, "r²SCAN": 2.64, "rev-vdW-DF2": 2.24, "PBE0-D3(BJ)": 2.04}}, "barrier_eV": {"r²SCAN+rVV10": 3.06, "r²SCAN": 3.08, "rev-vdW-DF2": 2.8, "PBE0-D3(BJ)": 3.16}, "r²SCAN+rVV10": {"zero-point_energies_to_add_eV": {"before the top": 0.11, "top": 0.13, "products": 0.22}, "each_step's_start,_saddle_and_end_over_the_path's_start,_at_the_search's_settings,_eV": [[0.0, 2.13, 0.96], [0.96, 2.41, 1.16]], "bare_film": {"M's_neighbours_Å": "C 1.85, C 1.90, C 1.90, C 1.92", "X's_neighbours_Å": "H 1.10, H 1.10, Si 1.89, Si 1.90", "angles_at_X_from_M_degrees": [106, 108, 109], "distances_Å": {"M–X": 1.9}, "Bader_charges": {"M": 2.76, "X": -1.39}, "gap_at_Γ_eV": {"r²SCAN+rVV10": 3.07, "PBE0-D3(BJ)": 4.47}}, "before the top": {"distances_Å": {"M–X": 1.89, "M–Y": 5.73, "Y–H": 1.33, "X–H": 6.45}, "Bader_charges": {"M": 2.76, "X": -1.39, "Y": 0.04, "H": -0.02}, "Y's_neighbours_Å": "H 1.33, H 1.35", "gap_at_Γ_eV": {"r²SCAN+rVV10": 3.06, "PBE0-D3(BJ)": 4.45}}, "top": {"distances_Å": {"M–X": 3.1, "M–Y": 2.69, "Y–H": 2.48, "X–H": 1.09}, "Bader_charges": {"M": 2.46, "X": -0.73, "Y": -0.49, "H": 0.06}, "other_bonds_changed": {"made": {"Si–S(Y)": 1}}, "gap_at_Γ_eV": {"r²SCAN+rVV10": 1.73, "PBE0-D3(BJ)": 3.12}}, "products": {"distances_Å": {"M–X": 3.66, "M–Y": 2.16, "Y–H": 2.34, "X–H": 1.09}, "Bader_charges": {"M": 2.64, "X": -0.72, "Y": -0.6, "H": 0.05}, "Y's_neighbours_Å": "H 1.34, Si 2.16", "gap_at_Γ_eV": {"r²SCAN+rVV10": 3.07, "PBE0-D3(BJ)": 4.47}}, "atoms_about_M_at_the_top_Å": "Si(M) 0.00 0.00 0.00; C -1.73 -0.60 -0.23; C 0.90 0.71 -1.45; C 1.04 -1.39 0.75; H -2.28 -0.41 0.69; H -2.20 -0.06 -1.05; H 0.08 1.04 2.32; S(Y) -1.17 2.36 -0.56; Si 0.03 -0.39 -2.72; Si -1.42 -2.39 -0.58; C -0.04 -2.15 -1.93; Si 1.54 -2.30 -0.95; Si 2.73 0.50 -1.01; C(X) 0.26 2.13 2.24; H(H) -0.66 2.55 1.86; Si 0.91 2.57 -1.89; Si 1.88 2.56 1.29; H -3.45 1.22 -0.97; H -3.09 2.07 1.01; H -1.73 3.50 -0.10; H 0.39 2.50 3.27; H -0.24 4.13 0.84; H -0.10 3.33 -2.66; H 2.01 1.60 3.66; H -1.48 1.38 4.57; H -3.15 3.75 1.44; C 0.24 5.10 0.92; C 2.68 3.87 2.54", "rates": {"25 °C": {"log10_prefactor_per_s": 12.1, "log10_rate_once_there_per_s": -39.6, "log10_rate_at_1_bar_per_s": -57.4, "its_range_over_the_methods": [-63.9, -54.1], "free_energy_of_reaction_eV": 2.99}, "400 °C": {"log10_prefactor_per_s": 12.4, "log10_rate_once_there_per_s": -10.5, "log10_rate_at_1_bar_per_s": -22.9, "its_range_over_the_methods": [-25.8, -21.5], "free_energy_of_reaction_eV": 3.66}, "900 °C": {"log10_prefactor_per_s": 12.5, "log10_rate_once_there_per_s": -0.6, "log10_rate_at_1_bar_per_s": -11.1, "its_range_over_the_methods": [-12.7, -10.2], "free_energy_of_reaction_eV": 4.52}}}}, {"cell": 3, "atoms_M_and_X": [7, 56], "chosen_for": "a low top", "outcome": "The path has one saddle. The barrier counts from another minimum of the molecule's, which lies 0.33 eV under the path's start. That minimum was found close by in another search, which may not be among these runs. With the rest of the film held, the reacting atoms have no unstable vibration at the top, so their softest stands in for it, and any rate is rougher.", "over_the_free_gas_and_the_bare_film_eV": {"before the top": {"r²SCAN+rVV10": 0.04, "r²SCAN": 0.39, "rev-vdW-DF2": 0.12, "PBE0-D3(BJ)": -0.08}, "top": {"r²SCAN+rVV10": 1.35, "r²SCAN": 1.71, "rev-vdW-DF2": 1.34, "PBE0-D3(BJ)": 1.23}, "products": {"r²SCAN+rVV10": 1.24, "r²SCAN": 1.59, "rev-vdW-DF2": 1.26, "PBE0-D3(BJ)": 1.09}}, "barrier_eV": {"r²SCAN+rVV10": 1.3, "r²SCAN": 1.32, "rev-vdW-DF2": 1.21, "PBE0-D3(BJ)": 1.31}, "r²SCAN+rVV10": {"zero-point_energies_to_add_eV": {"before the top": 0.09, "top": 0.07, "products": 0.15}, "bare_film": {"M's_neighbours_Å": "C 1.88, C 1.89, C 1.90, C 1.90", "X's_neighbours_Å": "Si 1.85, Si 1.90, Si 1.90, Si 1.94", "angles_at_X_from_M_degrees": [86, 121, 122], "distances_Å": {"M–X": 1.9}, "Bader_charges": {"M": 2.72, "X": -2.68}, "gap_at_Γ_eV": {"r²SCAN+rVV10": 2.92, "PBE0-D3(BJ)": 4.32}}, "before the top": {"distances_Å": {"M–X": 1.89, "M–Y": 5.64, "Y–H": 1.34, "X–H": 6.6}, "Bader_charges": {"M": 2.72, "X": -2.69, "Y": 0.11, "H": -0.05}, "Y's_neighbours_Å": "H 1.34, H 1.34", "gap_at_Γ_eV": {"r²SCAN+rVV10": 2.95, "PBE0-D3(BJ)": 4.34}}, "top": {"distances_Å": {"M–X": 2.28, "M–Y": 2.66, "Y–H": 2.03, "X–H": 1.14}, "Bader_charges": {"M": 2.66, "X": -2.2, "Y": -0.48, "H": 0.01}, "gap_at_Γ_eV": {"r²SCAN+rVV10": 2.86, "PBE0-D3(BJ)": 4.26}}, "products": {"distances_Å": {"M–X": 2.6, "M–Y": 2.32, "Y–H": 2.1, "X–H": 1.09}, "Bader_charges": {"M": 2.68, "X": -2.05, "Y": -0.55, "H": -0.1}, "Y's_neighbours_Å": "H 1.35, Si 2.32", "gap_at_Γ_eV": {"r²SCAN+rVV10": 2.78, "PBE0-D3(BJ)": 4.18}}, "atoms_about_M_at_the_top_Å": "Si(M) 0.00 0.00 0.00; H(H) -0.48 0.92 -1.48; C -0.14 0.85 1.63; C 1.69 -0.76 -0.33; C -1.51 -1.18 0.06; C(X) -0.66 0.04 -2.18; H -1.16 1.23 1.76; H 0.52 1.73 1.72; S(Y) 0.31 2.58 -0.61; Si -1.46 -1.64 -1.80; H -2.53 2.21 -0.63; H 0.23 2.82 -1.93; Si 0.70 0.11 -3.43; C -3.12 1.36 -1.00; Si -2.45 0.61 -2.58; H 2.79 2.26 0.74; C 1.33 -1.65 -3.44; H 2.06 2.19 -2.86; C -3.13 -1.11 -2.57; H 0.71 4.11 1.63; H -0.55 4.91 -0.33; C -2.28 1.36 -4.30; Si -0.95 0.18 -5.14", "rates": {"25 °C": {"log10_prefactor_per_s": 12.5, "log10_rate_once_there_per_s": -9.5, "log10_rate_at_1_bar_per_s": -19.5, "its_range_over_the_methods": [-25.6, -17.6], "free_energy_of_reaction_eV": 1.87}, "400 °C": {"log10_prefactor_per_s": 12.3, "log10_rate_once_there_per_s": 2.6, "log10_rate_at_1_bar_per_s": -6.1, "its_range_over_the_methods": [-8.8, -5.3], "free_energy_of_reaction_eV": 2.52}, "900 °C": {"log10_prefactor_per_s": 12.3, "log10_rate_once_there_per_s": 6.7, "log10_rate_at_1_bar_per_s": -1.4, "its_range_over_the_methods": [-3.0, -0.9], "free_energy_of_reaction_eV": 3.33}}}}, {"cell": 3, "atoms_M_and_X": [35, 81], "chosen_for": "being typical", "outcome": "The path has one saddle. The barrier counts from another minimum of the molecule's, which lies 0.07 eV under the path's start. That minimum was found close by in another search, which may not be among these runs. The products' lowest form is 0.70 eV under the path's own end.", "over_the_free_gas_and_the_bare_film_eV": {"before the top": {"r²SCAN+rVV10": -0.29, "r²SCAN": 0.05, "rev-vdW-DF2": -0.26, "PBE0-D3(BJ)": -0.37}, "top": {"r²SCAN+rVV10": 2.72, "r²SCAN": 3.09, "rev-vdW-DF2": 2.6, "PBE0-D3(BJ)": 2.68}, "products": {"r²SCAN+rVV10": 1.65, "r²SCAN": 2.01, "rev-vdW-DF2": 1.62, "PBE0-D3(BJ)": 1.45}}, "barrier_eV": {"r²SCAN+rVV10": 3.01, "r²SCAN": 3.05, "rev-vdW-DF2": 2.86, "PBE0-D3(BJ)": 3.04}, "r²SCAN+rVV10": {"zero-point_energies_to_add_eV": {"before the top": 0.06, "top": 0.1, "products": 0.22}, "top's_imaginary_wavenumber_with_the_rest_of_the_film_held_per_cm": 23, "bare_film": {"M's_neighbours_Å": "C 1.88, C 1.91, C 1.91, C 1.93", "X's_neighbours_Å": "H 1.10, H 1.10, Si 1.86, Si 1.88", "angles_at_X_from_M_degrees": [107, 108, 111], "distances_Å": {"M–X": 1.88}, "Bader_charges": {"M": 2.72, "X": -1.46}, "gap_at_Γ_eV": {"r²SCAN+rVV10": 2.92, "PBE0-D3(BJ)": 4.32}}, "before the top": {"distances_Å": {"M–X": 1.88, "M–Y": 5.1, "Y–H": 1.35, "X–H": 3.37}, "Bader_charges": {"M": 2.72, "X": -1.42, "Y": 0.0, "H": 0.0}, "Y's_neighbours_Å": "H 1.35, H 1.35", "gap_at_Γ_eV": {"r²SCAN+rVV10": 2.92, "PBE0-D3(BJ)": 4.32}}, "top": {"distances_Å": {"M–X": 2.76, "M–Y": 2.99, "Y–H": 2.39, "X–H": 1.12}, "Bader_charges": {"M": 2.54, "X": -0.73, "Y": -0.45, "H": -0.16}, "gap_at_Γ_eV": {"r²SCAN+rVV10": 1.94, "PBE0-D3(BJ)": 3.37}}, "products": {"distances_Å": {"M–X": 3.39, "M–Y": 2.14, "Y–H": 2.74, "X–H": 1.08}, "Bader_charges": {"M": 2.67, "X": -0.72, "Y": -0.6, "H": 0.0}, "Y's_neighbours_Å": "H 1.33, Si 2.14", "gap_at_Γ_eV": {"r²SCAN+rVV10": 2.96, "PBE0-D3(BJ)": 4.37}}, "atoms_about_M_at_the_top_Å": "Si(M) 0.00 0.00 0.00; C -0.83 1.05 1.25; H(H) 1.78 -0.49 0.01; C -0.62 -1.78 -0.03; C -0.02 0.92 -1.68; H -0.42 2.05 1.05; H -1.87 1.05 0.93; H -0.93 1.54 -1.58; H 0.81 1.64 -1.66; C(X) 2.64 -0.38 -0.70; H 2.72 0.68 -0.91; S(Y) 2.10 0.93 1.91; Si -1.81 -1.96 1.36; H 1.52 2.11 2.17; H 3.43 -0.64 0.01; Si 2.39 -1.63 -2.03; C 1.48 -3.07 -1.20; H 3.23 -1.26 1.96; H 2.81 3.25 0.47; H 3.50 1.98 -2.32; H 2.48 -1.09 4.09; H 4.94 -0.10 -1.38; C 4.02 -2.60 -2.08; H 3.10 1.63 4.59", "rates": {"25 °C": {"log10_prefactor_per_s": 11.4, "log10_rate_once_there_per_s": -39.5, "log10_rate_at_1_bar_per_s": -43.1, "its_range_over_the_methods": [-49.3, -41.0], "free_energy_of_reaction_eV": 2.36}, "400 °C": {"log10_prefactor_per_s": 11.8, "log10_rate_once_there_per_s": -10.8, "log10_rate_at_1_bar_per_s": -16.4, "its_range_over_the_methods": [-19.1, -15.4], "free_energy_of_reaction_eV": 3.02}, "900 °C": {"log10_prefactor_per_s": 11.9, "log10_rate_once_there_per_s": -1.1, "log10_rate_at_1_bar_per_s": -7.1, "its_range_over_the_methods": [-8.7, -6.6], "free_energy_of_reaction_eV": 3.87}}}}], "run_times": ["r²SCAN+rVV10 relaxation of the film alone, in VASP, 3 runs (144 atoms): 176 to 213 s each on 16 vCPUs (AMD EPYC, Intel Xeon).", "a search for the reaction's paths with the learned potential PET-MAD and D3(BJ), 3 runs (147 atoms): 4,622 to 7,983 s each on 8 vCPUs (AMD EPYC, Intel Xeon).", "r²SCAN+rVV10 search for the saddle and its two sides, in VASP, with the learned potential PET-MAD choosing the steps, 7 runs (147 atoms): 1,617 to 14,173 s each on 16 vCPUs (AMD EPYC, Intel Xeon).", "r²SCAN+rVV10 relaxation of the products, in VASP, with the learned potential PET-MAD choosing the steps, 7 runs (147 atoms): 186 to 249 s each on 16 vCPUs (AMD EPYC, Intel Xeon).", "r²SCAN+rVV10 relaxation of the film once the gas is taken out, in VASP, with the learned potential PET-MAD choosing the steps, 6 runs (144 atoms): 218 to 313 s each on 16 vCPUs (AMD EPYC, Intel Xeon).", "a search for the molecule's other poses with the learned potential PET-MAD and D3(BJ), 6 runs (147 atoms): 72 to 114 s each on 4 vCPUs (AMD EPYC).", "single points in r²SCAN+rVV10, then rev-vdW-DF2, then r²SCAN, then PBE0-D3(BJ), in VASP, 22 runs (3 to 147 atoms): 213 to 1,442 s each on 16 vCPUs (AMD EPYC, Intel Xeon).", "r²SCAN+rVV10 vibrations of the reacting atoms, by finite differences, in VASP, 24 runs (144 to 147 atoms): 544 to 2,350 s each on 16 vCPUs (AMD EPYC, Intel Xeon).", "r²SCAN+rVV10 single points with no spin, opposed spins and as a triplet, in VASP, 12 runs (147 atoms): 363 to 928 s each on 16 vCPUs (AMD EPYC, Intel Xeon).", "r²SCAN+rVV10 relaxation and vibrations of the free gas, in VASP (3 atoms): 383 s on 16 vCPUs (AMD EPYC)."]}